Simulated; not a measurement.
{"formula": "Ba3Ca3Mo2N8", "space_group": "P2_12_12_1", "property": "band gap under pressure", "method": {"name": "r²SCAN, from cells of slightly less and more volume with the shape and atoms relaxed, at 0 K", "program": "dft", "known_error": "In our tests of r²SCAN on nine mostly stiff crystals without moments, the gap's dE/d ln V was on average 1.0 eV from the measured one and its dE/dP 7 meV per GPa, though a soft crystal's error per GPa can be many times that."}, "notes": ["The remaining notes are on the crystal's structure and ground state.", "The gap in r²SCAN is typically 20 to 30% too narrow, by our tests."], "structure": {"cell": {"a": 9.628, "b": 10.256, "c": 11.806}, "sites": [["Ba", "4a", 0.0648, 0.0081, 0.3661], ["Ba", "4a", 0.0709, 0.5168, 0.6285], ["Ba", "4a", 0.1154, 0.7207, 0.8959], ["Ca", "4a", 0.1417, 0.2068, 0.116], ["Ca", "4a", 0.2227, 0.1322, 0.6505], ["Ca", "4a", 0.211, 0.6282, 0.3566], ["Mo", "4a", 0.0486, 0.3453, 0.3601], ["Mo", "4a", 0.0377, 0.8472, 0.6276], ["N", "4a", 0.0546, 0.9834, 0.0809], ["N", "4a", 0.0754, 0.468, 0.9425], ["N", "4a", 0.0792, 0.242, 0.7858], ["N", "4a", 0.0706, 0.739, 0.2226], ["N", "4a", 0.1301, 0.2474, 0.4764], ["N", "4a", 0.1332, 0.7487, 0.5204], ["N", "4a", 0.1837, 0.4058, 0.2605], ["N", "4a", 0.1724, 0.9195, 0.7239]], "relaxed_in": "r²SCAN", "starting_structure": "a calculated one from the Materials Project"}, "values": {"gap_slope_with_pressure_meV_per_GPa": 23.6, "gap_slope_with_log_volume_eV": -1.6, "least_direct_gap_slope_with_log_volume_eV": -1.61, "hydrostatic_bulk_modulus_GPa": 67.6}, "ground_state": {"method": "r²SCAN", "program": "dft", "energy_above_hull_meV_per_atom": 15, "band_gap_eV": 2.64, "magnetic_order": "none"}, "notes_on_the_results": {"notes": ["With 2% less and more volume (steps of 0.02 in ln V), and the shape and atoms relaxed, the pressure changes by +1.42 and −1.28 GPa, which is a bulk modulus of 67.6 GPa. Each 1% of volume changes a by 0.35%, b by 0.29% and c by 0.36%.", "The r²SCAN gap changes by +32 meV when squeezed and by −32 meV when stretched, so dE/d ln V is −1.60 eV and dE/dP is 23.6 meV per GPa.", "The gap stays direct, so the least direct gap has nearly the same slope."]}, "run_times": {"this_property": ["r²SCAN relaxation in a fixed cell, 6 runs (64 atoms, 36 k-points): from 90 s (3 steps) to 4.0 min (6 steps) on 16 vCPUs, summing to 15 min.", "r²SCAN single point with band energies, 3 runs (64 atoms, 8 k-points, bands at 64 k-points): 71 s to 3.3 min each on 16 vCPUs, summing to 6.4 min.", "Together these used 5.6 vCPU-hours."]}}